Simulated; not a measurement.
{"formula": "ScZr2Ru5Si2", "space_group": "P4/mbm", "property": "Mössbauer parameters", "of": {"nucleus": "99Ru"}, "method": {"name": "r²SCAN", "program": "dft", "known_error": "In our tests its isomer shifts missed 11 measured ones by 0.06 mm/s on average, of a range of 1.9."}, "notes": ["The parameters are for atoms at rest. Velocities are for the γ ray of 89.4 keV. The coupling is eQVzz, for the excited level's tabulated quadrupole moment Q of +231 mb (Stone, IAEA, INDC(NDS)-0833, 2021). A site's number counts its element's sites in the structure's order.", "The isomer shift is against Ru metal, from the density at the nucleus by a straight line that is fitted to the measured shifts of 11 sites. Four of those are complex ions, which we calculated in salts of our own choice. We haven't compared this nucleus's calculated couplings with measured ones."], "structure": {"cell": {"a": 9.793, "c": 3.248}, "sites": [["Sc", "2a", 0, 0, 0], ["Zr", "4g", 0.174, 0.674, 0], ["Ru", "2c", 0, 0.5, 0.5], ["Ru", "8j", 0.069, 0.2128, 0.5], ["Si", "4g", 0.3733, 0.8733, 0]], "relaxed_in": "r²SCAN", "starting_structure": "a calculated one from the Alexandria database"}, "values": {"sites": {"Ru1": {"isomer_shift_mm_per_s": -0.23, "quadrupole_coupling_mm_per_s": 0.96, "Vzz_1e21_V_per_m2": 12.3, "asymmetry": 0.05, "Vzz_axis": "along c"}, "Ru2": {"isomer_shift_mm_per_s": -0.28, "quadrupole_coupling_mm_per_s": -0.4, "Vzz_1e21_V_per_m2": -5.17, "asymmetry": 0.67, "Vzz_axis": "at right angles to c"}}, "mean_isomer_shift_mm_per_s": -0.27}, "ground_state": {"method": "r²SCAN", "program": "dft", "energy_above_hull_meV_per_atom": 11, "magnetic_order": "none"}, "notes_on_the_results": {"notes": ["By Löwdin's projections, Ru1's d orbitals hold 7.52 electrons, and dxy + dx²−y² − (dxz + dyz)/2 − dz² is +0.13, with z along the axis of Vzz; Ru2's d orbitals hold 7.51 electrons, and dxy + dx²−y² − (dxz + dyz)/2 − dz² is −0.08, with z along the axis of Vzz. These counts move charge from anions to cations, so they compare only between sites with like neighbours, and to about 0.03 electron. A positive imbalance makes Vzz more positive, but uneven p orbitals, which aren't counted, often outweigh it."]}, "run_times": {"this_property": ["r²SCAN single point with electric field gradients, 2 runs (20 atoms): 16 s (288 k-points) and 19 s (600 k-points) on 16 vCPUs (Intel Xeon).", "r²SCAN single point (20 atoms, 288 k-points): 23 s on 16 vCPUs (Intel Xeon).", "Together these used 15 vCPU-minutes."]}}